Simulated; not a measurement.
{"series": "Guests on Cd's site in CdS (F-43m)", "what_changes": "the guest", "about": "These values are gathered from the members' own records, and the series may have further members that aren't given here. A pair of members is compared in the methods that have both. The methods disagree on it if two put it in opposite orders, each by more than any stated margin, and it's otherwise too close to tell if one is within that margin. Signs are counted likewise. A percentage is null where the mean size is within the margin. Agreement between methods doesn't show that they're right.", "quantities": [{"quantity": "the donor level, at which it stops being positive, in eV below the conduction-band bottom", "methods_and_checks": ["Each member is one guest atom in a supercell at one k-point, corrected for the cell's size, and usually by a larger cell in r²SCAN, which in narrow gaps has four. With VASP its structures were searched for in PBEsol and relaxed in r²SCAN, with rVV10 where that is named. The hybrids HSE06 and DD-RSH-CAM, in our DFT code, start mainly from those and from each other's, and r²SCAN's levels are set against HSE06's band edges, so the three aren't independent. Spin–orbit coupling is left out. Where an element has several sites, members may be on different ones. A value that isn't settled is left out, and the members' own records have further doubts. On 104 measured levels r²SCAN was 14% of the gap off on average, which passed our mark. It missed on 3d metals on a site and in Ge. On 105 measured levels HSE06 was 13% of the gap off on average, which passed our mark. It missed on 3d metals on a site, on interstitials and in Ge. On 98 measured levels DD-RSH-CAM was 16% of the gap off on average, which passed our mark. It missed on 3d metals on a site, on interstitials, in Ge, on single acceptors, on interstitial hydrogen and on 3d metals. The tests of the method as it's run here weren't blind: the calculation, and our rules for which values count, were refined after results on those cases had been seen, though nothing was fitted to them. In earlier blind tests against measurement, all three passed our mark on hydrogen and missed it on single donors, and r²SCAN passed it on 3d metals and missed it on single acceptors. A level in the gap is never negative, so the tally of signs says nothing here."], "members": [{"member": "Li", "note": "It is (+1/−1) in each method.", "r²SCAN": 1.8, "HSE06": 1.69, "DD-RSH-CAM": 1.91}, {"member": "Be", "note": "It is (+2/0) in HSE06 and DD-RSH-CAM. None was found in r²SCAN.", "HSE06": 2.06, "DD-RSH-CAM": 2.3}, {"member": "B", "note": "A hydrogen-like model gives it in each method.", "r²SCAN": 0.03, "HSE06": 0.03, "DD-RSH-CAM": 0.03}, {"member": "C", "r²SCAN": 0.46, "HSE06": 0.4, "DD-RSH-CAM": 0.48}, {"member": "Na", "note": "It is (+1/−1) in DD-RSH-CAM. It isn't settled in r²SCAN and HSE06.", "DD-RSH-CAM": 1.97}, {"member": "Mg", "note": "It is (+2/0) in DD-RSH-CAM. None was found in r²SCAN and HSE06.", "DD-RSH-CAM": 2.56}, {"member": "Al", "note": "A hydrogen-like model gives it in each method.", "r²SCAN": 0.03, "HSE06": 0.03, "DD-RSH-CAM": 0.03}, {"member": "Si", "note": "None is counted, though there may be one, in r²SCAN. It isn't settled in HSE06 and DD-RSH-CAM."}, {"member": "P", "note": "None is counted, though there may be one, in r²SCAN. It isn't settled in HSE06 and DD-RSH-CAM."}, {"member": "K", "note": "It is (+1/−1) in HSE06 and DD-RSH-CAM. It isn't settled in r²SCAN.", "HSE06": 1.62, "DD-RSH-CAM": 1.84}, {"member": "Ca", "note": "It is (+2/0) in DD-RSH-CAM. None was found in r²SCAN and HSE06.", "DD-RSH-CAM": 2.55}, {"member": "Sc", "note": "A hydrogen-like model gives it in each method.", "r²SCAN": 0.03, "HSE06": 0.03, "DD-RSH-CAM": 0.03}, {"member": "Ti", "r²SCAN": 0.11, "HSE06": 0.21, "DD-RSH-CAM": 0.55}, {"member": "V", "r²SCAN": 0.18, "HSE06": 0.33, "DD-RSH-CAM": 0.77}, {"member": "Cr", "r²SCAN": 0.89, "HSE06": 1.25, "DD-RSH-CAM": 1.88}, {"member": "Mn", "note": "None was found in HSE06 and DD-RSH-CAM. None is counted, though there may be one, in r²SCAN."}, {"member": "Fe", "r²SCAN": 0.92, "HSE06": 1.37, "DD-RSH-CAM": 1.54}, {"member": "Co", "note": "None was found in HSE06 and DD-RSH-CAM.", "r²SCAN": 1.86}, {"member": "Ni", "note": "None was found in HSE06 and DD-RSH-CAM.", "r²SCAN": 1.63}, {"member": "Cu", "note": "None is counted, though there may be one, in each method."}, {"member": "Zn", "note": "It is (+2/0) in DD-RSH-CAM. None was found in r²SCAN and HSE06.", "DD-RSH-CAM": 2.52}, {"member": "Ga", "note": "A hydrogen-like model gives it in each method.", "r²SCAN": 0.03, "HSE06": 0.03, "DD-RSH-CAM": 0.03}, {"member": "Ge", "note": "It is (+2/0) in HSE06 and DD-RSH-CAM. It isn't settled in r²SCAN.", "HSE06": 0.61, "DD-RSH-CAM": 0.7}, {"member": "As", "note": "It rests on a trapped carrier's orbital in r²SCAN.", "r²SCAN": 0.45, "HSE06": 0.18, "DD-RSH-CAM": 0.38}, {"member": "Sr", "note": "It is (+2/0) in DD-RSH-CAM. None was found in r²SCAN and HSE06.", "DD-RSH-CAM": 2.39}, {"member": "Y", "note": "A hydrogen-like model gives it in each method.", "r²SCAN": 0.03, "HSE06": 0.03, "DD-RSH-CAM": 0.03}, {"member": "Mo", "note": "It isn't settled in r²SCAN.", "HSE06": 0.15, "DD-RSH-CAM": 0.44}, {"member": "Ru", "r²SCAN": 0.75, "HSE06": 1.03, "DD-RSH-CAM": 1.78}, {"member": "Rh", "r²SCAN": 1.39, "HSE06": 1.65, "DD-RSH-CAM": 2.26}, {"member": "Pd", "r²SCAN": 1.4, "HSE06": 1.61, "DD-RSH-CAM": 2.03}, {"member": "Ag", "note": "None is counted, though there may be one, in r²SCAN and HSE06.", "DD-RSH-CAM": 2.07}, {"member": "In", "note": "A hydrogen-like model gives it in each method.", "r²SCAN": 0.03, "HSE06": 0.03, "DD-RSH-CAM": 0.03}, {"member": "Sn", "note": "It isn't settled in r²SCAN.", "HSE06": 0.57, "DD-RSH-CAM": 0.69}, {"member": "Sb", "note": "A hydrogen-like model gives it in HSE06. It rests on a trapped carrier's orbital in r²SCAN.", "r²SCAN": 0.26, "HSE06": 0.03, "DD-RSH-CAM": 0.17}, {"member": "Ba", "note": "It is (+2/0) in HSE06 and DD-RSH-CAM. It rests on a trapped carrier's orbital in r²SCAN.", "r²SCAN": 2.0, "HSE06": 2.04, "DD-RSH-CAM": 2.3}, {"member": "La", "note": "A hydrogen-like model gives it in each method.", "r²SCAN": 0.03, "HSE06": 0.03, "DD-RSH-CAM": 0.03}, {"member": "Gd", "note": "A hydrogen-like model gives it in each method. Its 4f electrons are held in the core.", "r²SCAN": 0.03, "HSE06": 0.03, "DD-RSH-CAM": 0.03}, {"member": "Er", "note": "A hydrogen-like model gives it in each method. Its 4f electrons are held in the core.", "r²SCAN": 0.03, "HSE06": 0.03, "DD-RSH-CAM": 0.03}, {"member": "Hf", "note": "A hydrogen-like model gives it in each method.", "r²SCAN": 0.03, "HSE06": 0.03, "DD-RSH-CAM": 0.03}, {"member": "Re", "note": "A hydrogen-like model gives it in r²SCAN.", "r²SCAN": 0.03, "HSE06": 0.13, "DD-RSH-CAM": 0.74}, {"member": "Ir", "r²SCAN": 0.99, "HSE06": 1.12, "DD-RSH-CAM": 1.56}, {"member": "Pt", "r²SCAN": 1.16, "HSE06": 1.26, "DD-RSH-CAM": 1.57}, {"member": "Au", "note": "It is (+2/0) in HSE06 and DD-RSH-CAM. It isn't settled in r²SCAN.", "HSE06": 1.78, "DD-RSH-CAM": 2.02}, {"member": "Pb", "r²SCAN": 1.19, "HSE06": 1.22, "DD-RSH-CAM": 1.37}, {"member": "Bi", "note": "A hydrogen-like model gives it in HSE06 and DD-RSH-CAM. It rests on a trapped carrier's orbital in r²SCAN.", "r²SCAN": 0.07, "HSE06": 0.03, "DD-RSH-CAM": 0.03}], "agreement": {"margin": 0.05, "all methods": {"on_each_member's_sign": {"agree": 20, "disagree": 0, "too_close_to_tell": 13}, "on_each_pair's_order": {"agree": 404, "disagree": 27, "too_close_to_tell": 97}}, "HSE06 against DD-RSH-CAM": {"on_each_member's_sign": {"agree": 21, "disagree": 0, "too_close_to_tell": 12}, "on_each_pair's_order": {"agree": 423, "disagree": 14, "too_close_to_tell": 91}, "mean_difference": -0.211, "mean_absolute_difference_as_percent_of_the_mean_size": 23.5, "mean_absolute_difference_in_changes_between_members_as_percent_of_their_mean_size": 25.0}, "r²SCAN against DD-RSH-CAM": {"on_each_member's_sign": {"agree": 15, "disagree": 0, "too_close_to_tell": 12}, "on_each_pair's_order": {"agree": 253, "disagree": 21, "too_close_to_tell": 77}, "mean_difference": -0.269, "mean_absolute_difference_as_percent_of_the_mean_size": 35.5, "mean_absolute_difference_in_changes_between_members_as_percent_of_their_mean_size": 41.3}}}, {"quantity": "the acceptor level, at which it turns negative, in eV above the valence-band top", "methods_and_checks": ["Each member is one guest atom in a supercell at one k-point, corrected for the cell's size, and usually by a larger cell in r²SCAN, which in narrow gaps has four. With VASP its structures were searched for in PBEsol and relaxed in r²SCAN, with rVV10 where that is named. The hybrids HSE06 and DD-RSH-CAM, in our DFT code, start mainly from those and from each other's, and r²SCAN's levels are set against HSE06's band edges, so the three aren't independent. Spin–orbit coupling is left out. Where an element has several sites, members may be on different ones. A value that isn't settled is left out, and the members' own records have further doubts. On 104 measured levels r²SCAN was 14% of the gap off on average, which passed our mark. It missed on 3d metals on a site and in Ge. On 105 measured levels HSE06 was 13% of the gap off on average, which passed our mark. It missed on 3d metals on a site, on interstitials and in Ge. On 98 measured levels DD-RSH-CAM was 16% of the gap off on average, which passed our mark. It missed on 3d metals on a site, on interstitials, in Ge, on single acceptors, on interstitial hydrogen and on 3d metals. The tests of the method as it's run here weren't blind: the calculation, and our rules for which values count, were refined after results on those cases had been seen, though nothing was fitted to them. In earlier blind tests against measurement, all three passed our mark on hydrogen and missed it on single donors, and r²SCAN passed it on 3d metals and missed it on single acceptors. A level in the gap is never negative, so the tally of signs says nothing here."], "members": [{"member": "Li", "note": "It is (+1/−1) in each method.", "r²SCAN": 0.31, "HSE06": 0.42, "DD-RSH-CAM": 0.77}, {"member": "Be", "note": "None was found in r²SCAN. None is counted, though there may be one, in HSE06 and DD-RSH-CAM."}, {"member": "B", "note": "None is counted, though there may be one, in each method."}, {"member": "C", "note": "None was found in each method."}, {"member": "Na", "note": "It is (+1/−1) in DD-RSH-CAM. It rests on a trapped carrier's orbital in r²SCAN. It isn't settled in HSE06.", "r²SCAN": 0.41, "DD-RSH-CAM": 0.71}, {"member": "Mg", "note": "None was found in r²SCAN and HSE06. None is counted, though there may be one, in DD-RSH-CAM."}, {"member": "Al", "note": "None is counted, though there may be one, in each method."}, {"member": "Si", "note": "None is counted, though there may be one, in r²SCAN. It isn't settled in HSE06 and DD-RSH-CAM."}, {"member": "P", "note": "None is counted, though there may be one, in r²SCAN. It isn't settled in HSE06 and DD-RSH-CAM."}, {"member": "K", "note": "It is (+1/−1) in HSE06 and DD-RSH-CAM. It rests on a trapped carrier's orbital in r²SCAN.", "r²SCAN": 0.72, "HSE06": 0.49, "DD-RSH-CAM": 0.84}, {"member": "Ca", "note": "None was found in r²SCAN and HSE06. None is counted, though there may be one, in DD-RSH-CAM."}, {"member": "Sc", "note": "None is counted, though there may be one, in each method."}, {"member": "Ti", "note": "None was found in each method."}, {"member": "V", "note": "None was found in each method."}, {"member": "Cr", "note": "None was found in each method."}, {"member": "Mn", "note": "None was found in HSE06 and DD-RSH-CAM. None is counted, though there may be one, in r²SCAN."}, {"member": "Fe", "note": "None was found in each method."}, {"member": "Co", "note": "None was found in HSE06 and DD-RSH-CAM. None is counted, though there may be one, in r²SCAN."}, {"member": "Ni", "note": "None was found in HSE06 and DD-RSH-CAM. None is counted, though there may be one, in r²SCAN."}, {"member": "Cu", "note": "It rests on a trapped carrier's orbital in r²SCAN.", "r²SCAN": 1.45, "HSE06": 1.01, "DD-RSH-CAM": 2.27}, {"member": "Zn", "note": "None was found in r²SCAN and HSE06. None is counted, though there may be one, in DD-RSH-CAM."}, {"member": "Ga", "note": "None is counted, though there may be one, in each method."}, {"member": "Ge", "note": "None is counted, though there may be one, in HSE06 and DD-RSH-CAM. It isn't settled in r²SCAN."}, {"member": "As", "note": "None is counted, though there may be one, in each method."}, {"member": "Sr", "note": "None was found in r²SCAN and HSE06. None is counted, though there may be one, in DD-RSH-CAM."}, {"member": "Y", "note": "None is counted, though there may be one, in each method."}, {"member": "Zr", "note": "None is counted, though there may be one, in each method."}, {"member": "Mo", "note": "None was found in HSE06 and DD-RSH-CAM. None is counted, though there may be one, in r²SCAN."}, {"member": "Ru", "note": "None was found in each method."}, {"member": "Rh", "note": "None was found in each method."}, {"member": "Pd", "r²SCAN": 1.7, "HSE06": 1.53, "DD-RSH-CAM": 1.87}, {"member": "Ag", "note": "It rests on a trapped carrier's orbital in r²SCAN.", "r²SCAN": 0.91, "HSE06": 0.56, "DD-RSH-CAM": 0.78}, {"member": "In", "note": "None is counted, though there may be one, in each method."}, {"member": "Sn", "note": "None is counted, though there may be one, in HSE06 and DD-RSH-CAM. It isn't settled in r²SCAN."}, {"member": "Sb", "note": "None is counted, though there may be one, in each method."}, {"member": "Ba", "note": "None was found in each method."}, {"member": "La", "note": "None is counted, though there may be one, in each method."}, {"member": "Ce", "note": "None is counted, though there may be one, in each method."}, {"member": "Gd", "note": "None is counted, though there may be one, in each method. Its 4f electrons are held in the core."}, {"member": "Er", "note": "None is counted, though there may be one, in each method. Its 4f electrons are held in the core."}, {"member": "Hf", "note": "None is counted, though there may be one, in each method."}, {"member": "Ta", "note": "None is counted, though there may be one, in each method."}, {"member": "W", "note": "None is counted, though there may be one, in each method."}, {"member": "Re", "note": "None was found in each method."}, {"member": "Ir", "note": "None was found in each method."}, {"member": "Pt", "r²SCAN": 1.76, "HSE06": 1.74, "DD-RSH-CAM": 2.15}, {"member": "Au", "note": "It isn't settled in r²SCAN.", "HSE06": 0.91, "DD-RSH-CAM": 1.22}, {"member": "Pb", "note": "None is counted, though there may be one, in each method."}, {"member": "Bi", "note": "None is counted, though there may be one, in each method."}], "agreement": {"margin": 0.05, "all methods": {"on_each_member's_sign": {"agree": 8, "disagree": 0}, "on_each_pair's_order": {"agree": 22, "disagree": 4, "too_close_to_tell": 1}}, "r²SCAN against DD-RSH-CAM": {"on_each_member's_sign": {"agree": 7, "disagree": 0}, "on_each_pair's_order": {"agree": 16, "disagree": 4, "too_close_to_tell": 1}, "mean_difference": -0.304, "mean_absolute_difference_as_percent_of_the_mean_size": 25.5, "mean_absolute_difference_in_changes_between_members_as_percent_of_their_mean_size": 44.0}, "HSE06 against DD-RSH-CAM": {"on_each_member's_sign": {"agree": 7, "disagree": 0}, "on_each_pair's_order": {"agree": 17, "disagree": 3, "too_close_to_tell": 1}, "mean_difference": -0.463, "mean_absolute_difference_as_percent_of_the_mean_size": 32.7, "mean_absolute_difference_in_changes_between_members_as_percent_of_their_mean_size": 40.3}}}, {"quantity": "formation energy from the elements at 0 K, with the Fermi level in mid-gap, in eV", "methods_and_checks": ["The guest comes from its element at 0 K, and any atom that it replaces returns to its own, so no compound limits their chemical potentials. The Fermi level is in the middle of HSE06's gap, and each method has its own lowest charge there. The elements have r²SCAN's structures and magnetic orders in each method, but for weak moments and moves worth under 0.05 eV, and any change that r²SCAN found in a larger supercell is added in each. Unless it's noted otherwise, the r²SCAN and rev-vdW-DF2 values are VASP's, shifted by our DFT code's difference from it on single points in r²SCAN. The HSE06 value comes from the same code and supercells as its levels, with no dispersion forces. The rev-vdW-DF2 value comes from single points in VASP on r²SCAN's structures and spins, at each charge within 0.5 eV of the lowest in r²SCAN. HSE06's and rev-vdW-DF2's formation energies haven't been checked against measurements."], "members": [{"member": "Li", "r²SCAN": -0.15, "HSE06": -0.07, "rev-vdW-DF2": -0.34}, {"member": "Be", "r²SCAN": -0.25, "HSE06": -0.24, "rev-vdW-DF2": -0.51}, {"member": "B", "r²SCAN": 1.71, "HSE06": 1.67, "rev-vdW-DF2": 1.33}, {"member": "C", "note": "The charge in mid-gap is +1 in r²SCAN, +2 in HSE06, +2 in rev-vdW-DF2.", "r²SCAN": 5.72, "HSE06": 5.61, "rev-vdW-DF2": 5.21}, {"member": "Na", "r²SCAN": 0.33, "rev-vdW-DF2": 0.29}, {"member": "Mg", "r²SCAN": -1.66, "HSE06": -1.58, "rev-vdW-DF2": -1.7}, {"member": "Al", "r²SCAN": -1.56, "HSE06": -1.58, "rev-vdW-DF2": -1.62}, {"member": "Si", "r²SCAN": 0.39, "rev-vdW-DF2": 0.23}, {"member": "P", "r²SCAN": 2.88, "rev-vdW-DF2": 2.33}, {"member": "K", "r²SCAN": 0.9, "HSE06": 1.04, "rev-vdW-DF2": 0.76}, {"member": "Ca", "r²SCAN": -2.5, "HSE06": -2.39, "rev-vdW-DF2": -2.48}, {"member": "Sc", "note": "HSE06's value rests on elemental Sc, and a hybrid is poorly suited to a metal with partly filled d bands.", "r²SCAN": -3.17, "HSE06": -3.23, "rev-vdW-DF2": -3.01}, {"member": "Ti", "note": "The charge in mid-gap is +2 in r²SCAN, +1 in HSE06, +2 in rev-vdW-DF2. HSE06's value rests on elemental Ti, and a hybrid is poorly suited to a metal with partly filled d bands.", "r²SCAN": -1.56, "HSE06": -1.75, "rev-vdW-DF2": -1.5}, {"member": "V", "note": "HSE06's value rests on elemental V, and a hybrid is poorly suited to a metal with partly filled d bands.", "r²SCAN": -0.69, "HSE06": -1.36, "rev-vdW-DF2": -0.17}, {"member": "Cr", "note": "The charge in mid-gap is +1 in r²SCAN, 0 in HSE06, +1 in rev-vdW-DF2. HSE06's value rests on elemental Cr, and a hybrid is poorly suited to a magnetic metal.", "r²SCAN": 0.49, "HSE06": 0.18, "rev-vdW-DF2": 0.77}, {"member": "Mn", "note": "HSE06's value rests on elemental Mn, and a hybrid is poorly suited to a magnetic metal.", "r²SCAN": -0.67, "HSE06": -1.35, "rev-vdW-DF2": 0.04}, {"member": "Fe", "note": "The charge in mid-gap is +1 in r²SCAN, 0 in HSE06, +1 in rev-vdW-DF2. HSE06's value rests on elemental Fe, and a hybrid is poorly suited to a magnetic metal.", "r²SCAN": 0.68, "HSE06": -0.08, "rev-vdW-DF2": 0.93}, {"member": "Co", "note": "HSE06's value rests on elemental Co, and a hybrid is poorly suited to a magnetic metal.", "r²SCAN": 0.81, "HSE06": -0.22, "rev-vdW-DF2": 1.31}, {"member": "Ni", "note": "HSE06's value rests on elemental Ni, and a hybrid is poorly suited to a magnetic metal.", "r²SCAN": 1.25, "HSE06": 0.49, "rev-vdW-DF2": 1.56}, {"member": "Cu", "note": "The charge in mid-gap is 0 in r²SCAN, −1 in HSE06.", "r²SCAN": 1.52, "HSE06": 1.73}, {"member": "Zn", "r²SCAN": -0.23, "HSE06": -0.31, "rev-vdW-DF2": -0.31}, {"member": "Ga", "r²SCAN": -0.46, "HSE06": -0.56, "rev-vdW-DF2": -0.52}, {"member": "Ge", "HSE06": 1.11}, {"member": "As", "r²SCAN": 2.34, "HSE06": 2.37, "rev-vdW-DF2": 1.75}, {"member": "Sr", "r²SCAN": -2.27, "HSE06": -2.18, "rev-vdW-DF2": -2.22}, {"member": "Y", "note": "HSE06's value rests on elemental Y, and a hybrid is poorly suited to a metal with partly filled d bands.", "r²SCAN": -3.48, "HSE06": -3.49, "rev-vdW-DF2": -3.24}, {"member": "Zr", "note": "HSE06's value rests on elemental Zr, and a hybrid is poorly suited to a metal with partly filled d bands.", "r²SCAN": -2.26, "HSE06": -2.22, "rev-vdW-DF2": -2.04}, {"member": "Mo", "note": "HSE06's value rests on elemental Mo, and a hybrid is poorly suited to a metal with partly filled d bands.", "r²SCAN": 1.47, "HSE06": 1.5, "rev-vdW-DF2": 1.73}, {"member": "Ru", "note": "HSE06's value rests on elemental Ru, and a hybrid is poorly suited to a metal with partly filled d bands.", "r²SCAN": 2.73, "HSE06": 2.39, "rev-vdW-DF2": 2.78}, {"member": "Rh", "note": "HSE06's value rests on elemental Rh, and a hybrid is poorly suited to a metal with partly filled d bands.", "r²SCAN": 2.28, "HSE06": 1.75, "rev-vdW-DF2": 2.53}, {"member": "Pd", "note": "HSE06's value rests on elemental Pd, and a hybrid is poorly suited to a metal with partly filled d bands.", "r²SCAN": 2.5, "HSE06": 2.23, "rev-vdW-DF2": 2.4}, {"member": "Ag", "r²SCAN": 2.14, "HSE06": 2.03, "rev-vdW-DF2": 1.93}, {"member": "In", "r²SCAN": -0.44, "HSE06": -0.4, "rev-vdW-DF2": -0.31}, {"member": "Sn", "HSE06": 0.79}, {"member": "Sb", "r²SCAN": 1.85, "HSE06": 1.89, "rev-vdW-DF2": 1.44}, {"member": "Ba", "r²SCAN": -2.0, "HSE06": -1.92, "rev-vdW-DF2": -1.97}, {"member": "La", "note": "HSE06's value rests on elemental La, and a hybrid is poorly suited to a metal with partly filled d bands.", "r²SCAN": -3.37, "HSE06": -3.38, "rev-vdW-DF2": -3.07}, {"member": "Ce", "r²SCAN": -3.14, "rev-vdW-DF2": -2.45}, {"member": "Gd", "note": "The 4f electrons of Gd are held in the core, in the metal too, which may move all these values alike by some tenths of an eV. Its 4f electrons are held in the core.", "r²SCAN": -3.36, "HSE06": -3.37, "rev-vdW-DF2": -3.06}, {"member": "Er", "note": "The 4f electrons of Er are held in the core, in the metal too, which may move all these values alike by some tenths of an eV. Its 4f electrons are held in the core.", "r²SCAN": -3.39, "HSE06": -3.38, "rev-vdW-DF2": -3.09}, {"member": "Hf", "note": "HSE06's value rests on elemental Hf, and a hybrid is poorly suited to a metal with partly filled d bands.", "r²SCAN": -2.25, "HSE06": -2.21, "rev-vdW-DF2": -2.02}, {"member": "Ta", "note": "HSE06's value rests on elemental Ta, and a hybrid is poorly suited to a metal with partly filled d bands.", "r²SCAN": 0.29, "HSE06": 0.33, "rev-vdW-DF2": 0.4}, {"member": "W", "note": "HSE06's value rests on elemental W, and a hybrid is poorly suited to a metal with partly filled d bands.", "r²SCAN": 2.12, "HSE06": 2.2, "rev-vdW-DF2": 2.26}, {"member": "Re", "note": "HSE06's value rests on elemental Re, and a hybrid is poorly suited to a metal with partly filled d bands.", "r²SCAN": 3.19, "HSE06": 3.09, "rev-vdW-DF2": 3.2}, {"member": "Ir", "note": "The charge in mid-gap is +1 in r²SCAN, 0 in HSE06, +1 in rev-vdW-DF2. HSE06's value rests on elemental Ir, and a hybrid is poorly suited to a metal with partly filled d bands.", "r²SCAN": 3.33, "HSE06": 3.12, "rev-vdW-DF2": 3.3}, {"member": "Pt", "note": "HSE06's value rests on elemental Pt, and a hybrid is poorly suited to a metal with partly filled d bands.", "r²SCAN": 2.94, "HSE06": 2.74, "rev-vdW-DF2": 2.85}, {"member": "Au", "HSE06": 2.71}, {"member": "Pb", "r²SCAN": 1.09, "HSE06": 1.21, "rev-vdW-DF2": 0.95}, {"member": "Bi", "r²SCAN": 1.26, "HSE06": 1.34, "rev-vdW-DF2": 0.98}], "agreement": {"margin": 0.1, "all methods": {"on_each_member's_sign": {"agree": 42, "disagree": 1, "too_close_to_tell": 3}, "on_each_pair's_order": {"agree": 942, "disagree": 41, "too_close_to_tell": 48}}, "HSE06 against r²SCAN": {"on_each_member's_sign": {"agree": 39, "disagree": 1, "too_close_to_tell": 2}, "on_each_pair's_order": {"agree": 818, "disagree": 13, "too_close_to_tell": 30}, "mean_difference": -0.125, "mean_absolute_difference_as_percent_of_the_mean_size": 10.1, "mean_absolute_difference_in_changes_between_members_as_percent_of_their_mean_size": 11.2}, "rev-vdW-DF2 against r²SCAN": {"on_each_member's_sign": {"agree": 44, "disagree": 0, "too_close_to_tell": 1}, "on_each_pair's_order": {"agree": 923, "disagree": 23, "too_close_to_tell": 44}, "mean_difference": 0.04, "mean_absolute_difference_as_percent_of_the_mean_size": 12.5, "mean_absolute_difference_in_changes_between_members_as_percent_of_their_mean_size": 13.0}}}, {"quantity": "its charge with the Fermi level in mid-gap", "methods_and_checks": ["Each member is one guest atom in a supercell at one k-point, corrected for the cell's size, and usually by a larger cell in r²SCAN, which in narrow gaps has four. With VASP its structures were searched for in PBEsol and relaxed in r²SCAN, with rVV10 where that is named. The hybrids HSE06 and DD-RSH-CAM, in our DFT code, start mainly from those and from each other's, and r²SCAN's levels are set against HSE06's band edges, so the three aren't independent. Spin–orbit coupling is left out. Where an element has several sites, members may be on different ones. A value that isn't settled is left out, and the members' own records have further doubts. On 104 measured levels r²SCAN was 14% of the gap off on average, which passed our mark. It missed on 3d metals on a site and in Ge. On 105 measured levels HSE06 was 13% of the gap off on average, which passed our mark. It missed on 3d metals on a site, on interstitials and in Ge. On 98 measured levels DD-RSH-CAM was 16% of the gap off on average, which passed our mark. It missed on 3d metals on a site, on interstitials, in Ge, on single acceptors, on interstitial hydrogen and on 3d metals. The tests of the method as it's run here weren't blind: the calculation, and our rules for which values count, were refined after results on those cases had been seen, though nothing was fitted to them. In earlier blind tests against measurement, all three passed our mark on hydrogen and missed it on single donors, and r²SCAN passed it on 3d metals and missed it on single acceptors. In the tallies, a charge of 0 or two equal charges count as too close to tell."], "members": [{"member": "Li", "r²SCAN": -1.0, "HSE06": -1.0, "DD-RSH-CAM": -1.0}, {"member": "Be", "r²SCAN": 0.0, "HSE06": 0.0, "DD-RSH-CAM": 0.0}, {"member": "B", "r²SCAN": 1.0, "HSE06": 1.0, "DD-RSH-CAM": 1.0}, {"member": "C", "r²SCAN": 1.0, "HSE06": 2.0, "DD-RSH-CAM": 2.0}, {"member": "Na", "r²SCAN": -1.0, "DD-RSH-CAM": -1.0}, {"member": "Mg", "r²SCAN": 0.0, "HSE06": 0.0, "DD-RSH-CAM": 0.0}, {"member": "Al", "r²SCAN": 1.0, "HSE06": 1.0, "DD-RSH-CAM": 1.0}, {"member": "Si", "r²SCAN": 2.0, "DD-RSH-CAM": 2.0}, {"member": "P", "r²SCAN": 1.0}, {"member": "K", "r²SCAN": -1.0, "HSE06": -1.0, "DD-RSH-CAM": -1.0}, {"member": "Ca", "r²SCAN": 0.0, "HSE06": 0.0, "DD-RSH-CAM": 0.0}, {"member": "Sc", "r²SCAN": 1.0, "HSE06": 1.0, "DD-RSH-CAM": 1.0}, {"member": "Ti", "r²SCAN": 2.0, "HSE06": 1.0, "DD-RSH-CAM": 1.0}, {"member": "V", "r²SCAN": 1.0, "HSE06": 1.0, "DD-RSH-CAM": 1.0}, {"member": "Cr", "r²SCAN": 1.0, "HSE06": 0.0, "DD-RSH-CAM": 0.0}, {"member": "Mn", "r²SCAN": 0.0, "HSE06": 0.0, "DD-RSH-CAM": 0.0}, {"member": "Fe", "r²SCAN": 1.0, "HSE06": 0.0, "DD-RSH-CAM": 0.0}, {"member": "Co", "r²SCAN": 0.0, "HSE06": 0.0, "DD-RSH-CAM": 0.0}, {"member": "Ni", "r²SCAN": 0.0, "HSE06": 0.0, "DD-RSH-CAM": 0.0}, {"member": "Cu", "r²SCAN": 0.0, "HSE06": -1.0, "DD-RSH-CAM": 0.0}, {"member": "Zn", "r²SCAN": 0.0, "HSE06": 0.0, "DD-RSH-CAM": 0.0}, {"member": "Ga", "r²SCAN": 1.0, "HSE06": 1.0, "DD-RSH-CAM": 1.0}, {"member": "Ge", "HSE06": 2.0, "DD-RSH-CAM": 2.0}, {"member": "As", "r²SCAN": 1.0, "HSE06": 1.0, "DD-RSH-CAM": 1.0}, {"member": "Sr", "r²SCAN": 0.0, "HSE06": 0.0, "DD-RSH-CAM": 0.0}, {"member": "Y", "r²SCAN": 1.0, "HSE06": 1.0, "DD-RSH-CAM": 1.0}, {"member": "Zr", "r²SCAN": 2.0, "HSE06": 2.0, "DD-RSH-CAM": 2.0}, {"member": "Mo", "r²SCAN": 2.0, "HSE06": 2.0, "DD-RSH-CAM": 2.0}, {"member": "Ru", "r²SCAN": 1.0, "HSE06": 1.0, "DD-RSH-CAM": 0.0}, {"member": "Rh", "r²SCAN": 0.0, "HSE06": 0.0, "DD-RSH-CAM": 0.0}, {"member": "Pd", "r²SCAN": 0.0, "HSE06": 0.0, "DD-RSH-CAM": 0.0}, {"member": "Ag", "r²SCAN": -1.0, "HSE06": -1.0, "DD-RSH-CAM": -1.0}, {"member": "In", "r²SCAN": 1.0, "HSE06": 1.0, "DD-RSH-CAM": 1.0}, {"member": "Sn", "HSE06": 2.0, "DD-RSH-CAM": 2.0}, {"member": "Sb", "r²SCAN": 1.0, "HSE06": 1.0, "DD-RSH-CAM": 1.0}, {"member": "Ba", "r²SCAN": 0.0, "HSE06": 0.0, "DD-RSH-CAM": 0.0}, {"member": "La", "r²SCAN": 1.0, "HSE06": 1.0, "DD-RSH-CAM": 1.0}, {"member": "Ce", "r²SCAN": 1.0}, {"member": "Gd", "note": "Its 4f electrons are held in the core.", "r²SCAN": 1.0, "HSE06": 1.0, "DD-RSH-CAM": 1.0}, {"member": "Er", "note": "Its 4f electrons are held in the core.", "r²SCAN": 1.0, "HSE06": 1.0, "DD-RSH-CAM": 1.0}, {"member": "Hf", "r²SCAN": 2.0, "HSE06": 2.0, "DD-RSH-CAM": 2.0}, {"member": "Ta", "r²SCAN": 3.0, "HSE06": 3.0, "DD-RSH-CAM": 2.0}, {"member": "W", "r²SCAN": 2.0, "HSE06": 2.0, "DD-RSH-CAM": 2.0}, {"member": "Re", "r²SCAN": 1.0, "HSE06": 1.0, "DD-RSH-CAM": 1.0}, {"member": "Ir", "r²SCAN": 1.0, "HSE06": 0.0, "DD-RSH-CAM": 0.0}, {"member": "Pt", "r²SCAN": 0.0, "HSE06": 0.0, "DD-RSH-CAM": 0.0}, {"member": "Au", "HSE06": -1.0, "DD-RSH-CAM": -1.0}, {"member": "Pb", "r²SCAN": 0.0, "HSE06": 0.0, "DD-RSH-CAM": 0.0}, {"member": "Bi", "r²SCAN": 1.0, "HSE06": 1.0, "DD-RSH-CAM": 1.0}], "agreement": {"all methods": {"on_each_member's_sign": {"agree": 29, "disagree": 0, "too_close_to_tell": 18}, "on_each_pair's_order": {"agree": 689, "disagree": 1, "too_close_to_tell": 385}}, "r²SCAN against DD-RSH-CAM": {"on_each_member's_sign": {"agree": 26, "disagree": 0, "too_close_to_tell": 18}, "on_each_pair's_order": {"agree": 581, "disagree": 1, "too_close_to_tell": 364}, "mean_difference": 0.114, "mean_absolute_difference_as_percent_of_the_mean_size": 21.2, "mean_absolute_difference_in_changes_between_members_as_percent_of_their_mean_size": 30.0}, "HSE06 against DD-RSH-CAM": {"on_each_member's_sign": {"agree": 27, "disagree": 0, "too_close_to_tell": 18}, "on_each_pair's_order": {"agree": 679, "disagree": 0, "too_close_to_tell": 311}, "mean_difference": 0.0222, "mean_absolute_difference_as_percent_of_the_mean_size": 8.6, "mean_absolute_difference_in_changes_between_members_as_percent_of_their_mean_size": 13.5}}}, {"quantity": "the distance from the guest to its nearest atom at that charge, in Å", "methods_and_checks": ["It is VASP's, in the first supercell, after a search in PBEsol, and wasn't checked against measurement. Each functional relaxes from the last one's structure, and stops once it's predicted to gain under 8 meV more (16 in r²SCAN, after its first step), so distances may be a few hundredths of an Å off its own minimum, or still the last one's."], "members": [{"member": "Li", "r²SCAN": 2.45}, {"member": "Be", "r²SCAN": 2.21}, {"member": "B", "r²SCAN": 2.02}, {"member": "C", "r²SCAN": 1.78}, {"member": "Na", "r²SCAN": 2.62}, {"member": "Mg", "r²SCAN": 2.45}, {"member": "Al", "r²SCAN": 2.29}, {"member": "Si", "r²SCAN": 2.17}, {"member": "P", "r²SCAN": 2.22}, {"member": "K", "r²SCAN": 2.83}, {"member": "Ca", "r²SCAN": 2.66}, {"member": "Sc", "r²SCAN": 2.47}, {"member": "Ti", "r²SCAN": 2.3}, {"member": "V", "r²SCAN": 2.33}, {"member": "Cr", "r²SCAN": 2.32}, {"member": "Mn", "r²SCAN": 2.44}, {"member": "Fe", "r²SCAN": 2.3}, {"member": "Co", "r²SCAN": 2.34}, {"member": "Ni", "r²SCAN": 2.32}, {"member": "Cu", "r²SCAN": 2.34}, {"member": "Zn", "r²SCAN": 2.38}, {"member": "Ga", "r²SCAN": 2.32}, {"member": "As", "r²SCAN": 2.42}, {"member": "Sr", "r²SCAN": 2.78}, {"member": "Y", "r²SCAN": 2.6}, {"member": "Zr", "r²SCAN": 2.44}, {"member": "Mo", "r²SCAN": 2.33}, {"member": "Ru", "r²SCAN": 2.3}, {"member": "Rh", "r²SCAN": 2.42}, {"member": "Pd", "r²SCAN": 2.42}, {"member": "Ag", "r²SCAN": 2.52}, {"member": "In", "r²SCAN": 2.46}, {"member": "Sb", "r²SCAN": 2.58}, {"member": "Ba", "r²SCAN": 2.89}, {"member": "La", "r²SCAN": 2.72}, {"member": "Ce", "r²SCAN": 2.7}, {"member": "Gd", "note": "Its 4f electrons are held in the core.", "r²SCAN": 2.62}, {"member": "Er", "note": "Its 4f electrons are held in the core.", "r²SCAN": 2.58}, {"member": "Hf", "r²SCAN": 2.42}, {"member": "Ta", "r²SCAN": 2.29}, {"member": "W", "r²SCAN": 2.3}, {"member": "Re", "r²SCAN": 2.3}, {"member": "Ir", "r²SCAN": 2.3}, {"member": "Pt", "r²SCAN": 2.38}, {"member": "Pb", "r²SCAN": 2.77}, {"member": "Bi", "r²SCAN": 2.67}]}]}